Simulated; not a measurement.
{"formula": "Sr2Ir4Ga3Sn", "space_group": "P-4m2", "property": "plasma frequency and Fermi velocity", "method": {"name": "r²SCAN", "program": "The DFT code and BoltzTraP2 26.3.1", "known_error": "In our tests on 28 metals, its plasma frequencies missed the measured ones by 13% in the median and were mostly too high, most of all in the magnets Fe and FeSn, at 1.7 and 2.6 times the measured."}, "notes": ["BoltzTraP2 interpolated the bands from 252 irreducible k-points. The sums over the Fermi surface are at 300 K, without spin–orbit coupling. The plasma frequency is Drude's, unscreened. All electrons are taken to have one mean free path λ, which isn't calculated. Correlations that make electrons heavier are left out."], "structure": {"cell": {"a": 4.36, "c": 10.42}, "sites": [["Sr", "2g", 0, 0.5, 0.234], ["Ir", "1a", 0, 0, 0], ["Ir", "1b", 0.5, 0.5, 0], ["Ir", "2g", 0, 0.5, 0.636], ["Ga", "1c", 0.5, 0.5, 0.5], ["Ga", "2g", 0, 0.5, 0.881], ["Sn", "1d", 0, 0, 0.5]], "relaxed_in": "r²SCAN", "starting_structure": "a calculated one from the Alexandria database"}, "values": {"plasma_frequency_eV": 4.16, "rms_fermi_velocity_1e5_m_per_s": 5.7, "resistivity_times_mean_free_path_1e-16_ohm_m2": 16.6, "lowest_plasma_frequency_eV": 2.79, "highest_plasma_frequency_eV": 4.69, "resistivity_times_mean_free_path_along_best_axis_1e-16_ohm_m2": 13.1, "resistivity_times_mean_free_path_along_worst_axis_1e-16_ohm_m2": 36.0}, "ground_state": {"method": "r²SCAN", "program": "dft", "energy_above_hull_meV_per_atom": 53, "magnetic_order": "none"}, "notes_on_the_results": {"notes": ["The plasma frequency is 4.69 eV in the ab plane and 2.79 along c, with a root mean square of 4.16. On their own k-mesh, these sums have 0.40 states per eV and atom at the Fermi level.", "The resistivity times λ is 13.1 × 10⁻¹⁶ Ω m² in the ab plane and 36.0 along c, with a harmonic mean of 16.6."]}, "run_times": {"this_property": ["r²SCAN single point with band energies (10 atoms, 256 k-points, bands at 50 k-points): 33 s on 4 vCPUs (AMD EPYC).", "r²SCAN single point with band energies, 4 runs (10 atoms, 256 k-points): from 17 s (bands at 115 k-points) to 31 s (bands at 320 k-points) on 16 vCPUs (AMD EPYC), summing to 88 s.", "BoltzTraP2, band interpolation and Boltzmann transport, 3 runs (10 atoms, 8 bands): from 4 s (50 irreducible k-points) to 4 s (252 irreducible k-points) on 4 vCPUs (AMD EPYC), summing to 12 s.", "Together these used 26 vCPU-minutes."]}}